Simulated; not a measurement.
{"formula": "HfZrRu2", "space_group": "Fm-3m", "property": "relaxed structure and formation energy", "method": {"name": "r²SCAN", "program": "dft", "known_error": "On alloys and other crystals with few anions or none in our tests, it missed measured formation enthalpies by 0.05 eV per atom and volumes by 1.5% on average. Its competing phases and elements may have used one too. Put on one zero, their energies agreed within 0.13 meV per atom in nine of ten, but about one magnetic run in fifty ended in another state."}, "notes": ["A learned potential took the relaxation's first steps, and DFT finished it. No distortion of lower symmetry was looked for, except any that an order of spins or orbitals brings, so the crystal may be unstable against one.", "The values with spin–orbit coupling rest on a further run, with no atom moved. All the others leave it out.", "The hull is built from a list of measured and predicted phases of these elements, in the same method. Most of those were relaxed by a learned potential and then loosely by DFT, which in a few left the potential's cell as it was.", "In our tests the cohesive energies of 22 transition metals missed by 0.4 eV per atom on average, and a compound carries its elements' errors in proportion.", "The states at the Fermi level are averaged over about 0.1 eV.", "The formation energy is relative to hcp Hf, ω-Zr (lower in r²SCAN than its usual form) and hcp Ru.", "Our list of phases has no other structure of this formula, so none was compared.", "The relaxed crystal is itself among the listed phases, one from the Materials Project."], "values": {"formation_energy_eV_per_atom": -0.79, "energy_above_hull_meV_per_atom": 1, "cohesive_energy_eV_per_atom": 6.95, "band_gap_eV": 0.0, "states_at_fermi_level_per_eV_per_atom": 0.19, "unenhanced_sommerfeld_coefficient_mJ_per_K2_per_mol_of_atoms": 0.45, "density_g_per_cm3": 11.47, "volume_Å3_per_atom": 17.08, "magnetic_order": "none", "formation_energy_with_spin_orbit_eV_per_atom": -0.795, "band_gap_with_spin_orbit_eV": 0.0, "states_at_fermi_level_with_spin_orbit_per_eV_per_atom": 0.19, "dimensions_of_bonding": 3, "is_polar": false, "nearest_neighbours_Å": {"Hf–Ru": 2.81, "Zr–Ru": 2.81}, "neighbours": {"Hf": "8 Ru at 2.81 Å and 6 Zr at 3.24 Å", "Zr": "8 Ru at 2.81 Å and 6 Hf at 3.24 Å", "Ru": "4 Zr at 2.81 Å, 4 Hf at 2.81 Å and 6 Ru at 3.24 Å"}, "lowest_mixture_of_other_formulas": [{"formula": "HfRu", "space_group": "Pm-3m", "share_of_atoms": 0.5, "formation_energy_eV_per_atom": -0.864, "structure_is_from": "the Materials Project"}, {"formula": "ZrRu", "space_group": "Pm-3m", "share_of_atoms": 0.5, "formation_energy_eV_per_atom": -0.72, "structure_is_from": "the Materials Project"}], "energy_above_that_mixture_meV_per_atom": 1}, "structure": {"cell": {"a": 6.49}, "sites": [["Hf", "4a", 0, 0, 0], ["Zr", "4b", 0.5, 0.5, 0.5], ["Ru", "8c", 0.25, 0.25, 0.25]], "relaxed_in": "r²SCAN", "before_relaxation": {"source": "a calculated one from the Materials Project", "space_group": "Fm-3m", "cell": {"a": 6.487}, "sites": [["Hf", "4a", 0, 0, 0], ["Zr", "4b", 0.5, 0.5, 0.5], ["Ru", "8c", 0.25, 0.25, 0.25]]}}, "notes_on_the_results": {"notes": ["No lower state came from starting with parallel spins.", "It has no gap, as the valence and conduction bands overlap, by at least 0.30 eV.", "With spin–orbit coupling it has no gap, as the valence and conduction bands overlap by at least 0.31 eV. Without it there is none, as they overlap by at least 0.30 eV. The two overlaps come from different k-points, so a change in them needn't all be the coupling's."]}, "run_times": {"relaxation_and_ground_state": ["The learned potential PET-MAD, first guess at the structure, which DFT may not use (4 atoms): 18 s on 4 vCPUs (AMD EPYC).", "r²SCAN single point, 4 runs (4 atoms): from 6 s (5×5×5 k-mesh, spin-polarised) to 7 s (8×8×8 k-mesh, spin-polarised, light settings) on 4 vCPUs, summing to 26 s.", "r²SCAN relaxation, 2 runs (4 atoms): 10 s (8×8×8 k-mesh, 5 steps) and 14 s (15×15×15 k-mesh, 4 steps) on 4 vCPUs (AMD EPYC).", "r²SCAN single point with band energies, 4 runs (4 atoms, 9×9×9 k-mesh): from 6 s (bands at 33 k-points) to 10 s (bands at 335 k-points) on 4 vCPUs (AMD EPYC), summing to 31 s.", "r²SCAN single point with density of states (4 atoms, 2,000 k-points): 7 s on 4 vCPUs (AMD EPYC).", "r²SCAN+SOC single point with density of states (4 atoms, 2,000 k-points): 10 s on 16 vCPUs (AMD EPYC).", "r²SCAN+SOC single point with band energies (4 atoms, 2,000 k-points, bands at 11 k-points): 17 s on 4 vCPUs (AMD EPYC).", "Together these used 11 vCPU-minutes."]}}